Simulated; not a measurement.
{"formula": "Mg5Pd2Ga5", "space_group": "C2/m", "property": "orbital make-up of the electronic states", "method": {"name": "r²SCAN, with Löwdin's projections of the states", "program": "our DFT code", "known_error": "In our tests on 61 crystals, our DFT code and VASP agreed within 0.05 eV on a centre and 1 point on a share nine times in ten, but another choice of orbitals often changes a share by 10 to 60% of itself, and typically moves a centre by 0.1 eV, or by 0.3 for an early metal's d and 0.7 for a metal's p."}, "notes": ["Our DFT code projects the states on free atoms' orbitals, made orthogonal by Löwdin's method, and our own script averages over energy, so counts and shares are approximate.", "A shell's centre is the mean energy of the middle 80% of its filled states, over all its element's atoms, and its marks are the means around their 10% and 90% points. Its count includes its share of the bonds, so a formally empty shell has one too.", "Energies are from the Fermi level, and states are counted down to −12 eV, or −17 for Ga 4s and Ga 4p. A shell may have gaps between its marks, so its centre is a mean and needn't be a level. Weight in a distant band can pull a mark far out, and the centre too.", "Densities of states are of both spins, and are converged to about 5%, except beside narrow peaks and in dips. Those at the Fermi level are averaged over about 0.1 eV, so beside a steep edge they take in its tail.", "The rest of the states lies in shells that aren't named, such as most elements' outer s, or in no orbital, as between the atoms. Most metals' empty p shells aren't projected on, so their neighbours' counts and shares take in part of that weight."], "values": {"filled_shells": {"Pd 4d": {"electrons_per_atom": 9.4, "centre_eV": -3.85, "lower_mark_eV": -5.1, "upper_mark_eV": -2.4}, "Ga 4s": {"electrons_per_atom": 1.4, "centre_eV": -6.51, "lower_mark_eV": -9.3, "upper_mark_eV": -1.8}, "Ga 4p": {"electrons_per_atom": 2.8, "centre_eV": -3.12, "lower_mark_eV": -6.9, "upper_mark_eV": -0.6}}, "states_at_the_fermi_level_per_eV_per_atom": 0.27, "mean_states_per_eV_per_atom_in_ranges_from_the_fermi_level": {"−1.5 to 0 eV": 0.32, "−0.3 to 0 eV": 0.27, "0 to 0.3 eV": 0.27, "0 to 1.5 eV": 0.33}, "shares_at_the_fermi_level_percent": {"Ga 4p": 63, "Ga 4s": 10, "Pd 4d": 9, "the rest": 18}, "states_at_the_fermi_level_per_eV_per_atom_of_its_element": {"Pd 4d": 0.14, "Ga 4s": 0.066, "Ga 4p": 0.4}}, "structure": {"cell": {"a": 14.011, "b": 4.337, "c": 9.418, "beta": 130.91}, "sites": [["Mg", "2a", 0, 0, 0], ["Mg", "4i", 0.1237, 0, 0.8288], ["Mg", "4i", 0.1729, 0, 0.5229], ["Pd", "4i", 0.3547, 0, 0.9195], ["Ga", "2d", 0, 0.5, 0.5], ["Ga", "4i", 0.2656, 0, 0.2277], ["Ga", "4i", 0.4429, 0, 0.7352]], "relaxed_in": "r²SCAN", "starting_structure": "a calculated one from the Alexandria database"}, "ground_state": {"method": "r²SCAN", "program": "our DFT code", "energy_above_hull_meV_per_atom": 25, "magnetic_order": "none"}, "notes_on_the_results": {"notes": ["Within 1.5 eV of the Fermi level the density of states, per eV and atom and averaged over about 0.1 eV, is highest (0.41) at +1.10 eV. Within 1.5 eV of the Fermi level it is lowest (0.27) at −0.10 eV."]}, "run_times": {"this_property": ["Our DFT code, r²SCAN single point with density of states (12 atoms, 9×9×9 k-mesh, 17×17×17 k-mesh for the density of states): 2.8 min on 16 vCPUs (AMD EPYC)."]}}